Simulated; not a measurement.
{"formula": "Zn2Mn3O8", "space_group": "P6_3mc", "property": "effective masses", "method": {"name": "r²SCAN+U without spin–orbit coupling or phonons, as the bare bands' conductivity masses, averaged over each edge's carriers at 300 K", "program": "The DFT code and BoltzTraP2 26.3.1"}, "notes": ["A carrier's mass is the harmonic mean over directions.", "The distance to the next band is the least at one k-point, among the states within 0.1 eV of the edge.", "A density-of-states mass is that of one band with both spins which would hold as many carriers.", "The moments are held in their order, which a real crystal may have lost at 300 K. Another order, even of nearly the same energy, can halve or double a heavy mass.", "These masses can depend strongly on the U, and with the same U two codes differed by a quarter in one of our tests. Real carriers in such a crystal may hop as small polarons, which are left out.", "The remaining notes are on the crystal's structure and ground state.", "In our tests on oxides, the gap in r²SCAN with a U missed measured ones by 0.5 eV on average, and was about as often too wide as too narrow.", "r²SCAN+U can choose the wrong magnetic order, or give one to a crystal that really has none."], "caution": "Some of these results are doubtful; see the notes after them.", "structure": {"cell": {"a": 5.756, "c": 9.234}, "sites": [["Zn", "2b", "1/3", "2/3", 0], ["Zn", "2b", "1/3", "2/3", 0.3861], ["Mn", "6c", 0.1636, 0.8364, 0.6742], ["O", "2a", 0, 0, 0.0688], ["O", "2b", "1/3", "2/3", 0.7821], ["O", "6c", 0.158, 0.842, 0.2768], ["O", "6c", 0.482, 0.518, 0.5561]], "relaxed_in": "r²SCAN+U (U = 1.7 eV on Mn)", "starting_structure": "a calculated one from the Materials Project"}, "values": {"electron_mass_mₑ": 1.2, "electron_masses_by_direction_mₑ": {"in the ab plane": 1.2, "along c": 1.2}, "electron_density_of_states_mass_mₑ": 1.5, "effective_density_of_conduction_states_at_300_K_per_cm3": 4.7e+19, "conduction_bottom_at": "M", "distance_to_the_next_conduction_band_of_its_spin_eV": 0.15, "distance_to_the_conduction_bottom_of_the_other_spin_eV": 0.75, "hole_mass_mₑ": 3.8, "hole_masses_by_direction_mₑ": {"in the ab plane": 3.8, "along c": 3.7}, "hole_density_of_states_mass_mₑ": 3.7, "effective_density_of_valence_states_at_300_K_per_cm3": 1.8e+20, "valence_top_at": "Γ", "distance_to_the_next_valence_band_of_its_spin_eV": 0.0, "distance_to_the_valence_top_of_the_other_spin_eV": 0.16}, "ground_state": {"method": "r²SCAN+U", "program": "dft", "energy_above_hull_meV_per_atom": 14, "magnetic_order": "ferromagnetic"}, "notes_on_the_results": {"notes": ["Two bands of one spin meet at the valence top, to within 5 meV.", "The gap of these bands, 1.53 eV, is well under HSE06's, 2.83, but HSE06 can overstate the gaps of such compounds, so either may be the nearer.", "The remaining notes are on the crystal's structure and ground state.", "The crystal lies 14 meV per atom above another structure of this formula, one built by analogy with a form of Co₂Mn₃O₈, in space group Pmn2_1."], "on_the_method": {"known_error": "We have no test on magnets or on bands as narrow as its holes', whose masses depend strongly on the functional and the U, and whose real carriers often hop as small polarons."}}, "run_times": {"this_property": ["r²SCAN+U single point with band energies, 7 runs (26 atoms, 196 k-points, spin-polarised): from 32 s (bands at 24 k-points) to 99 s (bands at 160 k-points) on 16 vCPUs (AMD EPYC), summing to 8.1 min.", "BoltzTraP2, band interpolation and Boltzmann transport (26 atoms, 14 bands, 170 irreducible k-points): 11 s on 4 vCPUs (AMD EPYC).", "Together these used 2.2 vCPU-hours."]}}